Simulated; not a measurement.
{"formula": "Tm2Ni21B6", "space_group": "Fm-3m", "property": "optical response and colour of a metal", "method": {"name": "r²SCAN", "program": "our DFT code", "known_error": "In our tests on 21 metals, its reflectance near 633 nm missed the measured one by 4 percentage points in the median, but by 19 to 28 in copper, TiN and AuAl₂, and in an earlier test by 38 in VN."}, "notes": ["The spectrum is that of independent particles, without local fields or spin–orbit coupling. The free electrons' damping isn't calculated, but taken as 0.1 eV. The transitions between bands are smeared by 0.1 eV, and their lifetimes, which would smooth peaks and dips, are left out.", "A reflectance is a flat surface's at normal incidence, and the colour is that of its mirror reflection in daylight. They and ε are means over polarisations. The film is free-standing and has that mean ε, and the sunlight is AM1.5G. The sphere is far smaller than the wavelength, and a value for a range is a mean over photon energy.", "These are the figures of the magnetic order that is given, and can change much with that order. The plasma energy and colour can be far off if the moments are false. The 4f electrons of Tm are held in the core, so every transition from or to them is missing.", "The lowest plasmon is taken as the first energy at which ε₁ rises through zero with an ε₂ under 2, or under 5 if that zero is sharp. The strongest peak of energy loss can lie far higher. Over 8 eV ε₁ often grazes zero, so the plasmon can be many eV wide, and another zero could have counted. Its energy hasn't been tested against measurement.", "The remaining notes are on the crystal's structure and ground state.", "Tm is calculated as trivalent, with its 4f electrons held in the core, so their moment and levels are left out. Its PAW file is pslibrary's, regenerated with an added f projector that was set by agreement with VASP."], "caution": "The crystal's structure or ground state is in some doubt; see the notes after the results.", "values": {"unscreened_plasma_energy_of_free_electrons_eV": 2.79, "lowest_plasmon_eV": 11.17, "interband_onset_eV": null, "reflectance_percent": {"450 nm": 48, "550 nm": 54, "633 nm": 56, "650 nm": 58}, "permittivity_at_633_nm": {"ε1": -4.0, "ε2": 17}, "interband_ε2": {"0.5 eV": 93, "0.75 eV": 75, "1 eV": 51, "1.25 eV": 35, "1.5 eV": 26, "2 eV": 17, "3 eV": 12, "5 eV": 6.5}, "plasmonic_quality_−ε1/ε2_at_633_nm": 0.24, "colour_CIELAB": {"L*": 78, "a*": 2, "b*": 6, "C*": 6}, "sunlight_absorbed_by_an_opaque_piece_percent": 39, "daylight_through_a_10_nm_film_percent": 28, "absorption_of_a_small_sphere_in_water_um2_per_um3": {"400 to 700 nm": 18, "700 to 1350 nm": 4.7}, "mean_interband_ε2_from_800_to_2500_nm": 53}, "structure": {"cell": {"a": 10.541}, "sites": [["Tm", "8c", 0.25, 0.25, 0.25], ["Ni", "4a", 0, 0, 0], ["Ni", "32f", 0.3873, 0.3873, 0.3873], ["Ni", "48h", 0, 0.1685, 0.1685], ["B", "24e", 0.2705, 0, 0]], "relaxed_in": "r²SCAN", "starting_structure": "a measured one from the Crystallography Open Database"}, "ground_state": {"method": "r²SCAN", "program": "our DFT code", "energy_above_hull_meV_per_atom": 0, "magnetic_order_without_4f_moments": "ferromagnetic"}, "notes_on_the_results": {"notes": ["The mean ε₁ first rises through zero at 0.50 eV, but with an ε₂ of 100 that is too damped to count as a plasmon. The lowest zero that is sharp, or has little loss, is the plasmon at 11.17 eV.", "Up to 8 eV, the mean ε₂ of the transitions between bands has a local peak of 7.7 at 6.6 eV. It is already over 1 at 0.3 eV, the lowest energy that is looked at, so no onset is given. A clear window, in which it stays under 1 just above the plasmon, is looked for only where the plasmon lies under 5 eV.", "The absorption of a small sphere of it in water has no strong, clear peak between 0.5 and 5 eV, but rises to 57 μm² per μm³ by 5 eV. The sphere's plasmon needs ε₁ near −3.5 and a small ε₂.", "The remaining notes are on the crystal's structure and ground state.", "DFT often gives a metal weak moments, outside its 4f shells, that the real one lacks, so this one's may not be real. In the real crystal, ordered 4f spins can induce such weak moments, and set their order."]}, "run_times": {"this_property": ["Our DFT code, r²SCAN single point with independent-particle optics (29 atoms, 8×8×8 k-mesh, 426 bands, k·p interpolation between the k-points, spin-polarised): 2.9 min on 16 vCPUs (AMD EPYC)."]}}